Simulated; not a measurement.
{"formula": "InVF3", "space_group": "Pm-3m", "property": "band gap", "method": {"name": "HSE06, without phonons or spin–orbit coupling", "program": "dft", "known_error": "In our tests on 44 magnetic insulators of 3d metals, HSE06 missed the measured gap, mostly an edge of absorption, by 0.7 eV on average, and was usually too wide."}, "notes": ["Whether the gap is direct is judged in the zone of the magnetic cell, which is twice as large as the crystal's primitive cell and folds its bands.", "HSE06 can hold up moments and open a false gap in a compound that is really a metal, as many with one d electron or a mixed valence are.", "HSE06 with spin–orbit coupling isn't set up here for magnets.", "Spin–orbit coupling, which is left out, may change this gap.", "The remaining notes are on the crystal's structure and ground state.", "r²SCAN+U can choose the wrong magnetic order, or give one to a crystal that really has none."], "structure": {"cell": {"a": 4.187}, "sites": [["In", "1a", 0, 0, 0], ["V", "1b", 0.5, 0.5, 0.5], ["F", "3c", 0, 0.5, 0.5]], "relaxed_in": "r²SCAN+U (U = 1 eV on V)", "starting_structure": "a calculated one from the Alexandria database"}, "values": {"band_gap_eV": 2.28, "gap_type": "direct", "least_direct_gap_eV": 2.28, "band_gap_with_spin_orbit_eV": null, "sizes_of_the_largest_moments_within_atomic_spheres_μB": {"V": 2.28}}, "ground_state": {"method": "r²SCAN+U", "program": "dft", "energy_above_hull_meV_per_atom": 61, "band_gap_eV": 1.43, "magnetic_order": "antiferromagnetic"}, "run_times": {"this_property": ["HSE06 single point (10 atoms, 4×4×4 k-mesh, spin-polarised): 14 s on 16 vCPUs (AMD EPYC)."]}}